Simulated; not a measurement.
{"formula": "GeTe", "space_group": "Fm-3m", "property": "the electronic and static permittivities, Born charges and optical vibrations at Γ", "method": {"name": "the dielectric response, starting from the crystal as relaxed in r²SCAN", "program": "our DFT code", "as_run": ["Our DFT code calculated the response to a field and the vibrations at Γ by perturbation theory in r²SCAN, for the relaxed crystal."], "in_general": "Perturbation theory gives the electronic permittivity and, except in most magnets, the Born charges. Where it can't take the ground state's functional, another stands in. Harmonic vibrations give the ions' part. Against measurements, r²SCAN's electronic permittivity was typically 5% off (HSE06's 2%), at worst 31% high or 66% low, and the top frequency 3%. Across 120 crystals, r²SCAN's static permittivity was typically 4% off below 20, and 21% above. Our DFT code gives the electrons' response and force constants. A repeat uses VASP. Our own scripts take slopes where runs give only forces or Berry phases, impose symmetry and sum rules, find the modes, and apply Gonze and Lee's formulas.", "caveats": ["In our tests r²SCAN's ε∞ was 7% above measurement in GaAs, but 29% in Cu₂O, whose band edge has d states.", "At room temperature the crystal is rhombohedral, so a measurement may be of that form and not of this one."]}, "notes": ["Our DFT code calculated the response to a field and the vibrations at Γ by perturbation theory in r²SCAN, for the relaxed crystal."], "caution": "Some of these results are doubtful; see the notes after them.", "values": {"electronic_permittivity": null, "static_permittivity": null, "refractive_index": null, "birefringence": null, "lowest_optical_vibration_at_Γ_in_cm⁻¹": null, "highest_vibration_at_Γ_without_the_longitudinal_shift_in_cm⁻¹": null, "highest_vibration_at_Γ_with_the_longitudinal_shift_in_cm⁻¹": null}, "structure": {"cell": {"a": 5.976}, "sites": [["Ge", "4a", 0, 0, 0], ["Te", "4b", 0.5, 0.5, 0.5]], "relaxed_in": "r²SCAN", "starting_structure": "a calculated one from the Materials Project"}, "notes_on_the_results": {"notes": ["This tool's values are printed only as calculated, and are too unsure to count as results. In r²SCAN the least direct gap is only 0.19 eV, which is under the limit that we set for relying on the response to a field.", "Electronic permittivity ε∞, with the ions held: 87.70. Well below the gap and above the vibrations, the mean gives a refractive index of 9.365. In r²SCAN, whose gaps are usually too narrow, the least direct gap is only 0.19 eV, so the index and the figures that follow from it may be too large. In our tests r²SCAN's ε∞ was 7% above measurement in GaAs, but 29% in Cu₂O, whose band edge has d states.", "Born charges in e, as means over directions: Ge +10.44, Te −10.44.", "The static permittivity is too unsure to count as a result. A vibration at Γ is imaginary, at 121i cm⁻¹, so in r²SCAN the crystal would distort, unless zero-point motion or heat holds it. The ions' response holds only at a minimum. Moving the atoms along the vibration at 121i cm⁻¹ would lower the space group to I4mm, R3m or Imm2, or further, depending on how its components are combined. From the electrons and the real vibrations alone, the static permittivity would be 87.7.", "Optical vibrations at Γ, without the longitudinal shift, in cm⁻¹: 121i* (×3). Those marked * are infrared-active. With the field that a long polar wave brings, the highest frequency in any direction is 101 cm⁻¹."], "on_the_method": {"caveats": ["This tool's values are printed only as calculated, and are too unsure to count as results.", "In r²SCAN, whose gaps are usually too narrow, the least direct gap is only 0.19 eV, so the index and the figures that follow from it may be too large.", "The static permittivity is too unsure to count as a result. A vibration at Γ is imaginary, at 121i cm⁻¹, so in r²SCAN the crystal would distort, unless zero-point motion or heat holds it."]}}, "run_times": {"this_calculation": ["Our DFT code, r²SCAN DFPT Γ-point phonons, permittivity and Born charges with their ground state (2 atoms, 9×9×9 k-mesh, 18×18×18 non-uniform k-mesh for the field's response in a reduced basis): 2.7 min on 4 vCPUs (Intel Xeon)."]}}